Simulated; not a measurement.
{"formula": "EuZnGeS4", "space_group": "Fddd", "property": "a calculation that gave no result", "of": "relaxed structure and ground state", "method": {"name": "rVV10", "program": "VASP 6.6.1", "in_general": "The crystal is relaxed with density functional theory in VASP, a plane-wave PAW code, using rVV10, a nonlocal van der Waals functional, with spin. DFT starts from a learned potential's guess (PET-MAD or PET-OMat) where that lies near the starting structure, and from the starting structure too where the guess goes far. A few collinear magnetic orders are tried wherever a moment survives, and the relaxation keeps the starting symmetry unless such an order lowers it. All this is at 0 K, for perfectly ordered crystals, without zero-point energy, spin–orbit coupling or a Hubbard U. VASP gives the energies, forces and stresses, and our own optimiser moves the atoms and the cell, with the stress corrected for the finite cutoff.", "caveats": ["Its measured Zn–S and Ge–S bonds are about equally long, so Zn and Ge are probably mixed in the real crystal. Here they are ordered."]}, "notes": ["Its times may leave out other runs that it had begun."], "structure": {"relaxed_in": null, "starting_structure": "a measured one from the Crystallography Open Database", "before_relaxation": {"space_group": "Fddd", "origin_choice": 2, "cell": {"a": 12.234, "b": 20.398, "c": 20.682}, "sites": [["Eu", "8a", 0.125, 0.125, 0.125], ["Eu", "8b", 0.125, 0.125, 0.625], ["Eu", "16g", 0.125, 0.125, 0.3732], ["Zn", "32h", 0.0862, 0.3041, 0.2498], ["Ge", "32h", 0.1241, 0.2625, 0.7505], ["S", "32h", 0.0007, 0, 0.9167], ["S", "32h", 0.0013, 0.2503, 0.667], ["S", "32h", 0.0044, 0.345, 0.4991], ["S", "32h", 0.0149, 0.0794, 0.7512]]}}, "notes_on_the_results": {"notes": ["It was stopped before it finished."]}, "run_times": {"this_calculation": ["The learned potential PET-OMat, first guess at the structure, which DFT may not use (56 atoms): 8 s on 4 vCPUs (Intel Xeon).", "VASP, rVV10 single point, 2 runs (56 atoms, 4 k-points, spin-polarised, light settings): 60 min to 4.7 h each on 32 vCPUs (AMD EPYC).", "The learned potential PET-OMat, finite-difference Hessian to precondition DFT's relaxation, 2 runs (56 atoms): 14 to 16 s each on 4 vCPUs.", "VASP, rVV10 relaxation, unfinished, 2 runs (56 atoms, spin-polarised): 5.0 h (16 k-points) and 10 h (2×2×2 k-mesh) on 32 vCPUs (AMD EPYC).", "Together these used 663 vCPU-hours."]}}